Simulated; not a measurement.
{"formula": "Ca2SnVO6", "space_group": "P2_1/c", "property": "band gap", "method": {"name": "HSE06, without phonons or spin–orbit coupling, but for the values that name the coupling", "program": "dft", "known_error": "In our tests on seven magnetic oxides of Ti or V, HSE06's gap was 0.9 to 2.2 eV wider than the measured one."}, "notes": ["The least direct gap is taken within one spin.", "HSE06's band edges were sought on its k-mesh, at points where the ground state's bands lie at or near their edges, and where its own levels pointed to a narrower gap. So a place that symmetry doesn't fix is usually taken from those bands, and is only rough.", "Excitations within a partly filled d shell can absorb light far below this gap.", "That is with the moments along c, and is only an estimate, since a magnet's band edges may be other states in the two methods.", "Coordinates of k are in the reciprocal axes of the conventional cell.", "The remaining notes are on the crystal's structure and ground state.", "r²SCAN+U can choose the wrong magnetic order, or give one to a crystal that really has none.", "A U can give moments to a compound with one d electron that really has none, as it does the metal SrVO₃, and VO₂, whose ions really pair."], "structure": {"cell": {"a": 5.383, "b": 5.553, "c": 9.403, "beta": 124.38}, "sites": [["Ca", "4e", 0.262, 0.0508, 0.7504], ["Sn", "2a", 0, 0, 0], ["V", "2d", 0.5, 0, 0.5], ["O", "4e", 0.1638, 0.0303, 0.255], ["O", "4e", 0.2622, 0.6936, 0.0438], ["O", "4e", 0.3528, 0.2092, 0.0506]], "relaxed_in": "r²SCAN+U (U = 1 eV on V)", "starting_structure": "a calculated one from the Alexandria database"}, "values": {"band_gap_eV": 2.76, "gap_type": "indirect", "valence_top_at": "near k = (0.27, 0, −0.52)", "conduction_bottom_at": "zone-boundary point k = (0.5, 0.5, −0.5)", "least_direct_gap_eV": 2.83, "least_direct_gap_at": "Γ", "band_gap_with_spin_orbit_eV": 2.76, "sizes_of_the_largest_moments_within_atomic_spheres_μB": {"V": 0.8}}, "ground_state": {"method": "r²SCAN+U", "program": "dft", "energy_above_hull_meV_per_atom": 28, "band_gap_eV": 1.16, "band_gap_with_spin_orbit_eV": 1.16, "magnetic_order": "ferromagnetic"}, "notes_on_the_results": {"notes": ["Both edges belong to the majority spin.", "Spin–orbit coupling doesn't change the gap in r²SCAN+U on this structure, and so is taken not to change HSE06's."]}, "run_times": {"this_property": ["HSE06 single point with band energies (20 atoms, 36 k-points, bands at 8 k-points, spin-polarised): 82 s on 16 vCPUs (AMD EPYC)."]}}